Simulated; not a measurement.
{"formula": "Ca3GaN3", "space_group": "Cmce", "property": "spin–orbit splittings at the band edges", "method": {"name": "r²SCAN with spin–orbit coupling", "program": "dft", "known_error": "In our tests on 11 semiconductors with no atom heavier than tellurium, r²SCAN's split-off energies were typically 5% under the measured ones (in Carrier and Wei, arXiv:cond-mat/0403409), while its gaps are usually too narrow, and its spin splittings have had only one test against measurement (Sakano et al., arXiv:1205.3005)."}, "notes": ["The bands, and so the gap, were made self-consistent with spin–orbit coupling, with no atom moved.", "The crystal has an inversion, which with time reversal keeps every level twofold, so no band's spins are split.", "Coordinates of k are in the reciprocal axes of the conventional cell.", "The remaining notes are on the crystal's structure and ground state.", "The gap in r²SCAN is typically 20 to 30% too narrow, by our tests."], "caution": "The crystal's structure or ground state is in some doubt; see the notes after the results.", "values": {"r²SCAN_gap_without_the_coupling_eV": 2.49, "r²SCAN_gap_with_the_coupling_eV": 2.49, "valence_top_at": "zone-boundary point k = (1, 0, 0)", "conduction_bottom_at": "Γ", "valence_spin_splitting_meV": 0, "valence_spin_splitting_coefficient_α_eV_Å": 0, "conduction_spin_splitting_meV": 0, "conduction_spin_splitting_coefficient_α_eV_Å": 0}, "structure": {"cell": {"a": 15.017, "b": 5.59, "c": 9.718}, "sites": [["Ca", "8f", 0, 0.1363, 0.1575], ["Ca", "16g", 0.1807, 0.1477, 0.8648], ["Ga", "8d", 0.4104, 0, 0], ["N", "8f", 0, 0.2113, 0.4034], ["N", "16g", 0.1588, 0.2176, 0.6183]], "relaxed_in": "r²SCAN", "starting_structure": "a calculated one from the Alexandria database"}, "ground_state": {"method": "r²SCAN", "program": "dft", "energy_above_hull_meV_per_atom": 61, "magnetic_order": "none"}, "notes_on_the_results": {"notes": ["Without the coupling, neither edge is a threefold level that lies clear of the other bands, so no split-off energy is given.", "The remaining notes are on the crystal's structure and ground state.", "The crystal lies 61 meV per atom above another structure of this formula, one from the Materials Project in space group P6_3/m."]}, "run_times": {"this_property": ["r²SCAN+SOC single point with band energies (28 atoms, 24 k-points, with a search for the band edges over many further k-points): 43 s on 16 vCPUs (Intel Xeon)."]}}